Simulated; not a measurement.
{"formula": "Cu2MnSn", "space_group": "Fm-3m", "property": "phonon-limited electrical resistivity", "method": {"name": "An attempt at harmonic phonons and their coupling to each spin's electrons by linear response in PBEsol, without spin–orbit coupling", "program": "dft", "known_error": "It leaves out magnons and disorder of the spins, and in our tests it gave 0.24 to 0.79 times the measured resistivities of seven magnets that are ordered at 300 K, and Fe's current a polarisation of 21%, against 77% measured in a film (arXiv:2412.20531)."}, "notes": ["It's in PBEsol since the DFT code's linear response in r²SCAN doesn't take magnets.", "The remaining notes are on the crystal's structure and ground state.", "r²SCAN can give a metal moments that are too large, or that the real one lacks, and can choose the wrong order."], "caution": "Some of these results are doubtful; see the notes after them.", "values": {"resistivity_300K_microohm_cm": null}, "structure": {"cell": {"a": 6.2}, "sites": [["Cu", "8c", 0.25, 0.25, 0.25], ["Mn", "4a", 0, 0, 0], ["Sn", "4b", 0.5, 0.5, 0.5]], "relaxed_in": "r²SCAN", "starting_structure": "a measured one from the Crystallography Open Database"}, "ground_state": {"method": "r²SCAN", "program": "dft", "energy_above_hull_meV_per_atom": 71, "magnetic_order": "ferromagnetic"}, "notes_on_the_results": {"notes": ["No value is given. In PBEsol it has an imaginary harmonic phonon, of 2.8i meV at q = (0.67, 0.67, 0) in the reciprocal axes of the cell that is given. In this magnetic order the crystal may distort, or be held by its atoms' own motion, or the functional may be wrong. A mode this small can also come from too few k-points. In that phonon, Cu has 63% of the atoms' mean square displacement, Sn 22% and Mn 15%. Of the mean square motion between Cu and its nearest neighbours (Sn and Mn), 2% is along the bonds and the rest across them. The run stops at the first plainly imaginary phonon, so any that it hadn't reached may be more so.", "The run wasn't on the structure given, but on the one to which it relaxes again in PBEsol."]}, "run_times": {"this_property": ["PBEsol single point (4 atoms, 6×6×6 k-mesh, spin-polarised): 2 s on 4 vCPUs (AMD EPYC).", "PBEsol relaxation, 2 runs (4 atoms, spin-polarised): 15 s (9×9×9 k-mesh, 4 steps) and 20 s (15×15×15 k-mesh, 3 steps) on 4 vCPUs (AMD EPYC).", "PBEsol DFPT electron–phonon coupling with its ground state and Boltzmann resistivity, stopped early after an imaginary phonon (4 atoms, 9×9×9 k-mesh, 3×3×3 q-mesh, spin-polarised): 2.4 min on 16 vCPUs (AMD EPYC).", "Together these used 40 vCPU-minutes."]}}